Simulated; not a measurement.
{"formula": "RbI3", "space_group": "Pnma", "property": "point defect", "of": {"defect": "Rb vacancy"}, "method": {"name": "r²SCAN+rVV10 supercell at one k-point, searched from several starting structures in PBEsol, corrected for its size, and set against HSE06's band edges", "program": "VASP 6.6.1, with our DFT code for the band edges and the permittivity, and pydefect 0.10.1 for the correction", "known_error": "This sort of defect wasn't checked systematically, but donors' levels deeper than 0.1 eV were 0.4 eV from measured ones on average, and anion vacancies' 0.6 eV, and localised holes were up to 0.8 eV too deep; formation energies were 0.5 eV off for Schottky and Frenkel pairs, nearly all in halides, and a like calculation of neutral oxygen vacancies was 0.8 eV off."}, "notes": ["Charges from +3 to −1 were calculated, in a supercell of 48 atoms whose images lie 9.7 Å apart. There, at one mean-value k-point, away from Γ, VASP relaxed twelve defect structures with PBEsol, and then, with r²SCAN+rVV10, the best at each charge that the defect held. A relaxation stops, often at its first step in the second functional, once it is predicted to gain under 4 meV more in the first or 8 meV in the second, and that gain is counted. One that runs out of steps may have up to 50 meV left. The size correction (after Kumagai and Oba) uses a static permittivity of 4.9 to 10.8 by axis.", "The remaining notes are on the crystal's structure and ground state.", "The gap of a halide in r²SCAN+rVV10 is typically 25 to 35% too narrow, by our tests.", "With spin–orbit coupling a gap in r²SCAN+rVV10 is usually too narrow, so it needn't be nearer the real one than the gap without."], "caution": "Some of these results are doubtful; see the notes after them.", "structure": {"cell": {"a": 10.742, "b": 6.556, "c": 9.73}, "sites": [["Rb", "4c", 0.1695, 0.25, 0.0272], ["I", "4c", 0.1253, 0.25, 0.5443], ["I", "4c", 0.3428, 0.25, 0.3468], ["I", "4c", 0.4228, 0.25, 0.7625]], "relaxed_in": "r²SCAN+rVV10", "starting_structure": "a calculated one from the Materials Project"}, "values": {"host_band_gap_eV": 2.58, "stable_charges": [1, 0, -1], "transition_levels": [{"charges": "+1/0", "above_valence_band_eV": null, "below_conduction_band_eV": null}, {"charges": "0/-1", "above_valence_band_eV": 0.78, "below_conduction_band_eV": 1.8, "kind": "hole localised at the defect"}], "formation_energy_with_fermi_level_at_valence_band_top_eV": {"+1": 0.82, "0": 0.97, "-1": 1.75}, "formation_energy_with_fermi_level_in_mid_gap_eV": 0.46, "growth_for_these_energies": {"chemical_potentials_from_elements_at_0_K_eV": {"Rb": -3.32}, "in_equilibrium_with": ["solid RbI from the Materials Project"]}, "unpaired_electrons": {"+1": 0, "0": 1, "-1": 0}}, "ground_state": {"method": "r²SCAN+rVV10", "program": "our DFT code", "energy_above_hull_meV_per_atom": 0, "magnetic_order": "none"}, "notes_on_the_results": {"notes": ["Aligned by the mean electrostatic potential, HSE06's valence-band top lies 0.37 eV below r²SCAN+rVV10's, and its conduction-band bottom 0.24 eV above r²SCAN+rVV10's, whose gap is 1.97 eV with the supercell's settings. These values leave out spin–orbit coupling, which narrows the ground state's gap by 0.15 eV. Unless it is said below, a deep level stays put while those edges move, so its depth changes by that edge's shift.", "The level (+1/0) isn't settled, since if the localised hole comes out too deep, it comes out too near the valence band. The crossing (+1/−1) doesn't depend on that, and lies 0.47 eV above the valence-band top. At the level (0/−1) the hole is localised on a pair of I that were 4.29 Å apart. Its energy is taken from the orbital that it empties, in the distorted cell with that orbital filled, since r²SCAN would spread it out, and moves with the valence-band top from r²SCAN to HSE06. In our tests holes that spread this far over their neighbours came out 0.2 to 0.3 eV too deep in a cell of the usual size.", "At a charge of +1, its 10 nearest I (at first 3.62 to 4.12 Å away) move by up to 0.1 Å outwards and 0.2 Å inwards. At a charge of −1, its 10 nearest I (at first 3.62 to 4.12 Å away) move by up to 0.1 Å outwards and 0.2 Å inwards. At a charge of 0 the defect has the localised hole. It is shared by two I, which close from 4.29 to 3.72 Å and hold 31% and 23% of its orbital.", "By these energies the crystal can't form from I₂ at 1000 K and 1 bar (−1.06 eV for I), so the growth that needs the least of that gas is taken, whether or not it is the best.", "The following capture's numbers are only for information, and aren't settled, since the carrier is loosely trapped, and in GaN such a one's emission came out 0.8 eV too low. At a charge of 0 the defect can capture an electron from the conduction-band bottom, which frees 1.80 eV. The atoms then move, by 8.6 amu^½ Å in mass-weighted distance, and give 0.44 eV to phonons, so the emission peaks at 1.36 eV. Of that relaxation, 0.11 eV is the correction for the cell's size, mostly for the ions' polarisation beyond it. The motion and its forces are only those within the cell. By the forces that set off that motion, the phonons' mean energy is 8 meV, and so the Huang–Rhys factor is 53. That makes the band 0.14 eV wide at half its height in the cold, and 0.36 eV at 300 K. The two states' parabolas cross 1.1 eV up, which is the classical barrier to capture without light. Any error in HSE06's gap passes into these energies.", "These further numbers aren't settled. A state at a charge of +3 isn't counted, since some of the charge is in a band. If it is counted, then by r²SCAN+rVV10's own states, at +3, +1, 0 and −1, without the trapped one, (+3/+1) lies 0.02 eV above the valence-band top. A carrier in a wide orbital is counted from its band edge there, and moves with it from r²SCAN to HSE06. The energy of so spread a hole depends on the cell. At its one k-point, the perfect crystal's highest filled level lies 0.06 eV below the valence-band top.", "By this method a hole also traps itself in the perfect crystal, by perhaps 0.21 eV, so no more than the rest of its depth binds it to the defect.", "These numbers aren't settled, and are only for information. Counted from the valence-band top, the runs put the level (+1/0) at 0.16 eV.", "With the Fermi level less than 0.83 eV below the conduction-band bottom its energy is below zero, so it would form until it had pushed the Fermi level back.", "HSE06 often makes so wide a gap too narrow, by a few tenths of an eV or, in the widest, by over 2 eV, so levels may lie further from one edge or both than is given, and one just inside the true gap may be missed. The edges' error also passes into the formation energies of charged states, and of those with a shallow or localised carrier."]}, "run_times": {"this_property": ["Our DFT code, r²SCAN single point, 2 runs (16 atoms): 20 s (16 k-points) and 33 s (60 k-points) on 4 vCPUs (AMD EPYC).", "Our DFT code, r²SCAN single point with band energies, 3 runs (16 atoms, 16 k-points): from 17 s (bands at 27 k-points) to 28 s (bands at 54 k-points) on 16 vCPUs (AMD EPYC), summing to 71 s.", "Our DFT code, r²SCAN single point with band energies (16 atoms, 16 k-points, bands at 4 k-points): 17 s on 4 vCPUs (AMD EPYC).", "Our DFT code, HSE06 single point with band energies (16 atoms, 16 k-points, bands at 3 k-points): 3.0 min on 32 vCPUs (AMD EPYC).", "Our DFT code, r²SCAN single point with band energies (16 atoms, 45 k-points, bands at 4 k-points): 22 s on 4 vCPUs (AMD EPYC).", "Our DFT code, r²SCAN DFPT Γ-point phonons, permittivity and Born charges with their ground state (16 atoms, 24 k-points, further k-points of its own for the field's response): 46 s on 16 vCPUs (AMD EPYC).", "pydefect, finite-size charge corrections, 27 runs: 2 to 4 s each on 4 vCPUs (AMD EPYC), summing to 79 s.", "Its runs, timed or not, include those on the perfect crystal, and any on an element, but not those behind its hull of competing phases."]}}